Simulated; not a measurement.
{"formula": "Li4SiO4", "space_group": "Cmcm", "property": "band gap under pressure", "method": {"name": "r²SCAN, from cells of slightly less and more volume with the shape and atoms relaxed, at 0 K", "program": "dft", "known_error": "In our tests of r²SCAN on nine mostly stiff crystals without moments, the gap's dE/d ln V was on average 1.0 eV from the measured one and its dE/dP 7 meV per GPa, though a soft crystal's error per GPa can be many times that."}, "notes": ["The remaining notes are on the crystal's structure and ground state.", "The gap in r²SCAN is typically 20 to 30% too narrow, by our tests."], "values": {"gap_slope_with_pressure_meV_per_GPa": 71.8, "gap_slope_with_log_volume_eV": -7.03, "least_direct_gap_slope_with_log_volume_eV": -7.03, "hydrostatic_bulk_modulus_GPa": 97.9}, "structure": {"cell": {"a": 7.525, "b": 7.266, "c": 5.87}, "sites": [["Li", "8e", 0.1637, 0, 0], ["Li", "8g", 0.1489, 0.2774, 0.25], ["Si", "4c", 0, 0.6649, 0.25], ["O", "8f", 0, 0.2059, 0.5185], ["O", "8g", 0.1845, 0.5456, 0.25]], "relaxed_in": "r²SCAN", "starting_structure": "a calculated one from the Alexandria database"}, "ground_state": {"method": "r²SCAN", "program": "dft", "energy_above_hull_meV_per_atom": 0, "band_gap_eV": 6.24, "magnetic_order": "none"}, "notes_on_the_results": {"notes": ["With 2% less and more volume (steps of 0.02 in ln V), and the shape and atoms relaxed, the pressure changes by +2.04 and −1.87 GPa, which is a bulk modulus of 97.9 GPa. Each 1% of volume changes a by 0.32%, b by 0.36% and c by 0.32%.", "The r²SCAN gap changes by +142 meV when squeezed and by −139 meV when stretched, so dE/d ln V is −7.03 eV and dE/dP is 71.8 meV per GPa.", "The gap stays direct, so the least direct gap has nearly the same slope."]}, "run_times": {"this_property": ["r²SCAN relaxation in a fixed cell, 6 runs (18 atoms, 240 k-points): from 8 s (4 steps) to 15 s (5 steps) on 16 vCPUs (Intel Xeon), summing to 67 s.", "r²SCAN single point with band energies, 3 runs (18 atoms, 60 k-points): from 9 s (bands at 33 k-points) to 17 s (bands at 42 k-points) on 4 vCPUs (Intel Xeon), summing to 37 s.", "Together these used 20 vCPU-minutes."]}}